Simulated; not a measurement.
{"property": "core-level binding energies and their shifts (XPS)", "surface": "bare Cu(111)", "species": "What this step leaves on the surface.", "step": "Dissociative adsorption, on bare Cu(111): MoO₂Cl₂ dissociates at its bond to O", "equation": "MoO₂Cl₂ → MoOCl₂* + O*", "notation": "A star marks what is bound to the surface.", "molecules": ["MoO₂Cl₂, dichlorodioxomolybdenum"], "structure_from": "r²SCAN+rVV10 in our DFT code relaxed it, after a search with a learned potential. In that functional the step's energy is -0.48 eV, where a negative one is downhill. That doesn't show that the step occurs, and the product may have lower forms.", "series": ["Core levels after a step on several surfaces: MoO₂Cl₂ dissociates at its bond to O, changing the surface", "Core levels after a step on bare Cu(111): MoO₂Cl₂ dissociates at its bond to L, changing which ligand L reacts"], "slab": "The slab was cut from the bulk crystal, with 4 atomic layers. The lowest 2 are held at the bulk's places. Here its cell has 64 Cu, Mo, 2 O and 2 Cl in all, on 0.88 nm², which makes 1.14 of the added species per nm².", "definition": "A binding energy is the energy that takes one electron out of that atom's core shell, with the other electrons relaxed and the nuclei held, as in the main line of an X-ray photoelectron spectrum (XPS). It counts from the Fermi level. For a shift from a gas, the clean face's work function is added. A shift is this line less the other, so that a positive one is a higher binding energy. Its initial-state part is the change in the depth of the shell's Kohn–Sham level without a hole, and its final-state part is the rest, which is negative where the hole is better screened. Satellites, multiplets and vibrations are left out.", "method": "Plane-wave PAW DFT in VASP 6.6.1, in r²SCAN, RPBE and PBEsol, all on that one structure, with a cutoff of 450 eV, real-space projectors, Gaussian smearing of 0.15 eV, a shifted 4×4 mesh, and the Coulomb kernel cut off across the vacuum. The PAW files are Cu, Mo_sv, O and Cl_GW. Each energy is the difference of two self-consistent total energies, with and without the hole (ΔSCF). The hole is spherical and has no spin, and the rest of the core is frozen. The runs are spin-polarised, with a free moment. The electron goes to the Fermi level. Our own classical correction, for a charge and its mirror image with the calculated dipole, takes out the repulsion of the hole's periodic images. Charges are Bader's, from critic2, and count the hole's own. They're only a rough guide to a shift, since a hole makes its atom's basin swell, and the border between two atoms of one element moves easily. So a species' gain of Bader electrons overstates what the hole draws from the slab, most of all where its atom is bonded to the surface. A bond here is a distance within about 0.4 Å of the sum of two covalent radii.", "scale": "The calculation gives only differences, so each functional is made to match one measured line of each element, which no shift depends on: Mo 3d5/2 at 227.9 eV from the Fermi level in molybdenum (as given by the X-Ray Data Booklet); Cl 2p3/2 at 207.39 eV in HCl gas (as given by Beach, 1985); O 1s at 539.9 eV in H2O gas (as given by Ozaki et al., 2016); Cu 2p3/2 at 932.7 eV from the Fermi level in copper (as given by the X-Ray Data Booklet).", "known_errors": "Our lab check was on faces of metals, clean and with atoms or small molecules. r²SCAN missed 19 measured shifts of the substrate's own top atoms by 0.07 eV on average, or 20% of their mean size (RPBE by 0.06 eV and PBEsol by 0.06 eV), and by 0.1 at most, and had the right sign in 15 of the 15 of 0.2 eV or more. It missed 34 binding energies by 0.20 eV on average, or 0.05% (RPBE by 0.26 eV and PBEsol by 0.27 eV), and by 0.7 at most. In a change of those from one species or surface to another it missed by 0.29 eV, or 23% of the changes' mean size. That met our own marks. It had no case like this one, with such a species on this sort of substrate, so these values' errors may be larger. A transition metal's own line in a compound is less sure: r²SCAN missed 6 measured shifts of Ti, Cr, Fe and Co between gases by 0.45 eV on average, or 18% (HSE06 by 0.30 eV). The scale of Mo is set in a metallic crystal, and carries over to other materials less well. On such scales r²SCAN's binding energies of gases were off from measurements by -0.1 to +0.1 eV for Sn, -1.2 to -0.3 eV for Ti, -1.1 to -0.3 eV for Cr, +0.3 to +0.4 eV for Fe and +0.2 to +0.9 eV for Co (at most 0.3%), and no other element was tested. A distance between such a line and another element's has that error too, and shifts between like compounds should be surer. On the molecules by which we chose the PAW files, r²SCAN's shifts differed on average from those of all-electron PySCF, whose whole core relaxes, by 0.17 eV for Mo (3%; 4 molecules; 0.04 eV in the final-state part alone), 0.09 eV for Cl (3%; 7 molecules; 0.03 eV in the final-state part alone), 0.03 eV for O (2%; 8 molecules; 0.05 eV in the final-state part alone) and 0.09 eV for Cu (16%; 3 molecules; 0.10 eV in the final-state part alone). In tests on Al, Cu or Ru, a line moved by 0.02 eV on average and 0.07 at most with the holes twice as far apart, at the same coverage (6 holes, in PBEsol); by 0.01 eV on average and 0.02 at most with a finer k-mesh (6 holes, in PBEsol); by 0.04 eV on average and 0.14 at most with a cutoff of 600 eV and exact projectors (6 holes, in r²SCAN). At the top of a tall species the holes' distance moved one by 0.11 eV. No thicker slab of a metal was tested. No shift of a surface species from a free molecule was checked against measurements, and such a one also has the error of the face's vacuum level. The lines are for this coverage, and include the field of the species in the other cells. In three PBEsol tests outside metals, a quarter of the coverage moved a line by 0.14 to 0.37 eV, or 14 to 27% of the species' change to the vacuum level. A line also depends on its structure: bonds 0.02 Å shorter moved one molecule's Hf 4f by 0.22 eV.", "doubts_on_the_structure": ["The single point of the surface after the step has a force of 0.12 eV/Å, where the run that made its structure had 0.03. That run had no spin, and the single point has moments."], "substrate": {"about": "Its own lines are of a hole in a supercell of 64 atoms of the bulk crystal, at the slab's calculated lattice. The scales' crystals have lattices of their own, so even a pure metal's line can differ a little from the one that sets its scale.", "binding_energy_eV": {"Cu 2p3/2": {"r²SCAN": 932.8, "RPBE": 932.81, "PBEsol": 932.81}}, "clean_face's_work_function_eV": {"r²SCAN": 4.85, "RPBE": 4.61, "PBEsol": 4.92}, "work_function_with_the_species_in_r²SCAN_eV": 5.09}, "lines": [{"line": "Mo 3d5/2", "atom": "Mo1", "which_is": "Mo in Cl2MoO, bonded to O and 2 Cl, and to 4 Cu of the surface", "atoms_like_it_with_itself": 1, "bond_lengths_ang": {"O": [1.66], "Cl": [2.32, 2.32], "surface Cu": [2.39, 3.0, 3.07, 3.12]}, "height_over_the_clean_face's_outermost_heavy_atom_ang": 2.2, "binding_energy_eV": {"r²SCAN": 228.93, "RPBE": 228.83, "PBEsol": 228.85}, "shifts": [{"from": "free MoO2Cl2's Mo bonded to 2 O and 2 Cl", "eV": {"r²SCAN": -5.84, "RPBE": -5.71, "PBEsol": -5.37}, "initial-state_part_in_r²SCAN_eV": -1.75, "final-state_part_in_r²SCAN_eV": -4.09}], "in_r²SCAN": {"bader_charge_without_and_with_the_hole_e": [1.64, 1.23], "species'_gain_of_bader_electrons_with_the_hole": 1.2, "correction_for_the_hole's_images_already_included_eV": 0.0}}, {"line": "Cl 2p3/2", "atom": "Cl2", "which_is": "Cl in Cl2MoO, bonded to Mo, and to Cu of the surface", "atoms_like_it_with_itself": 2, "bond_lengths_ang": {"Mo": [2.32], "surface Cu": [2.46]}, "height_over_the_clean_face's_outermost_heavy_atom_ang": 2.6, "binding_energy_eV": {"r²SCAN": 198.77, "RPBE": 198.82, "PBEsol": 198.84}, "shifts": [{"from": "free MoO2Cl2's Cl bonded to Mo", "eV": {"r²SCAN": -2.93, "RPBE": -2.99, "PBEsol": -2.8}, "initial-state_part_in_r²SCAN_eV": -0.11, "final-state_part_in_r²SCAN_eV": -2.82}], "in_r²SCAN": {"bader_charge_without_and_with_the_hole_e": [-0.53, -0.02], "species'_gain_of_bader_electrons_with_the_hole": 0.72, "correction_for_the_hole's_images_already_included_eV": -0.02}}, {"line": "O 1s", "atom": "O3", "which_is": "O, bonded to 3 Cu of the surface", "atoms_like_it_with_itself": 1, "bond_lengths_ang": {"surface Cu": [1.86, 1.87, 1.87]}, "height_over_the_clean_face's_outermost_heavy_atom_ang": 1.1, "binding_energy_eV": {"r²SCAN": 528.71, "RPBE": 528.84, "PBEsol": 529.06}, "shifts": [{"from": "free MoO2Cl2's O bonded to Mo", "eV": {"r²SCAN": -4.83, "RPBE": -4.8, "PBEsol": -4.48}, "initial-state_part_in_r²SCAN_eV": -1.47, "final-state_part_in_r²SCAN_eV": -3.36}], "in_r²SCAN": {"bader_charge_without_and_with_the_hole_e": [-0.97, -0.72], "species'_gain_of_bader_electrons_with_the_hole": 0.79, "correction_for_the_hole's_images_already_included_eV": 0.0}}, {"line": "O 1s", "atom": "O4", "which_is": "O in Cl2MoO, bonded to Mo", "atoms_like_it_with_itself": 1, "bond_lengths_ang": {"Mo": [1.66]}, "height_over_the_clean_face's_outermost_heavy_atom_ang": 2.9, "binding_energy_eV": {"r²SCAN": 530.38, "RPBE": 530.43, "PBEsol": 530.58}, "shifts": [{"from": "free MoO2Cl2's O bonded to Mo", "eV": {"r²SCAN": -3.16, "RPBE": -3.21, "PBEsol": -2.96}, "initial-state_part_in_r²SCAN_eV": -0.13, "final-state_part_in_r²SCAN_eV": -3.03}], "in_r²SCAN": {"bader_charge_without_and_with_the_hole_e": [-0.76, -0.57], "species'_gain_of_bader_electrons_with_the_hole": 0.94, "correction_for_the_hole's_images_already_included_eV": -0.01}}, {"line": "Cu 2p3/2", "atom": "Cu5", "which_is": "surface Cu bonded to 9 Cu, and to Cl and Mo of the species", "atoms_like_it_with_itself": 2, "bond_lengths_ang": {"Cu": "2.48 to 2.62", "species Cl": [2.45], "species Mo": [3.12]}, "height_over_the_clean_face's_outermost_heavy_atom_ang": 0.2, "binding_energy_eV": {"r²SCAN": 932.6, "RPBE": 932.59, "PBEsol": 932.6}, "shifts": [{"from": "the substrate's own line", "eV": {"r²SCAN": -0.2, "RPBE": -0.22, "PBEsol": -0.21}, "initial-state_part_in_r²SCAN_eV": -0.32, "final-state_part_in_r²SCAN_eV": 0.12}], "in_r²SCAN": {"bader_charge_without_and_with_the_hole_e": [0.14, 0.65], "range_of_the_like_atoms'_initial-state_shifts_from_this_one_eV": [0.0, 0.14], "correction_for_the_hole's_images_already_included_eV": 0.0}}, {"line": "Cu 2p3/2", "atom": "Cu6", "which_is": "surface Cu bonded to 9 Cu, and to Mo of the species", "atoms_like_it_with_itself": 1, "bond_lengths_ang": {"Cu": "2.45 to 2.58", "species Mo": [3.07]}, "height_over_the_clean_face's_outermost_heavy_atom_ang": -0.1, "binding_energy_eV": {"r²SCAN": 932.7, "RPBE": 932.69, "PBEsol": 932.68}, "shifts": [{"from": "the substrate's own line", "eV": {"r²SCAN": -0.11, "RPBE": -0.12, "PBEsol": -0.13}, "initial-state_part_in_r²SCAN_eV": -0.28, "final-state_part_in_r²SCAN_eV": 0.17}], "in_r²SCAN": {"bader_charge_without_and_with_the_hole_e": [-0.04, 0.44], "correction_for_the_hole's_images_already_included_eV": 0.0}}, {"line": "Cu 2p3/2", "atom": "Cu7", "which_is": "surface Cu bonded to 9 Cu, and to Mo of the species", "atoms_like_it_with_itself": 1, "bond_lengths_ang": {"Cu": "2.42 to 2.58", "species Mo": [2.39]}, "height_over_the_clean_face's_outermost_heavy_atom_ang": -0.1, "binding_energy_eV": {"r²SCAN": 932.98, "RPBE": 933.0, "PBEsol": 933.0}, "shifts": [{"from": "the substrate's own line", "eV": {"r²SCAN": 0.18, "RPBE": 0.19, "PBEsol": 0.19}, "initial-state_part_in_r²SCAN_eV": 0.52, "final-state_part_in_r²SCAN_eV": -0.34}], "in_r²SCAN": {"bader_charge_without_and_with_the_hole_e": [-0.21, 0.29], "correction_for_the_hole's_images_already_included_eV": 0.0}}, {"line": "Cu 2p3/2", "atom": "Cu8", "which_is": "surface Cu bonded to 9 Cu, and to O of the species", "atoms_like_it_with_itself": 3, "bond_lengths_ang": {"Cu": "2.47 to 2.66", "species O": [1.87]}, "height_over_the_clean_face's_outermost_heavy_atom_ang": 0.1, "binding_energy_eV": {"r²SCAN": 932.38, "RPBE": 932.4, "PBEsol": 932.42}, "shifts": [{"from": "the substrate's own line", "eV": {"r²SCAN": -0.42, "RPBE": -0.41, "PBEsol": -0.4}, "initial-state_part_in_r²SCAN_eV": -0.19, "final-state_part_in_r²SCAN_eV": -0.23}], "in_r²SCAN": {"bader_charge_without_and_with_the_hole_e": [0.26, 0.73], "range_of_the_like_atoms'_initial-state_shifts_from_this_one_eV": [-0.05, 0.05], "correction_for_the_hole's_images_already_included_eV": 0.0}}], "agreement_of_the_functionals": {"shifts_whose_sign_they_agree_on": 8, "shifts_whose_sign_they_disagree_on": 0, "their_mean_span": "0.16 eV, or 7% of the shifts' mean size"}, "clean_face's_top_atoms'_binding_energies_in_r²SCAN_eV": ["Cu bonded to 9 Cu, 0.0 Å deep: 932.48", "Cu bonded to 12 Cu, 2.0 Å deep: 932.77"], "structure": {"about": "In Å, with z along the outward normal. The atoms with lines are numbered, and the rest of the species and the slab's nearest atoms follow.", "cell_ang": [[10.07, 0.0, 0.0], [-5.035, 8.721, 0.0], [0.0, 0.0, 20.0]], "atoms": ["Mo1 0.00 0.00 0.00", "Cl2 -1.15 1.98 0.37", "O3 2.34 -3.39 -1.07", "O4 -0.80 -1.28 0.69", "Cu5 2.31 -0.43 -2.05", "Cu6 1.10 1.72 -2.29", "Cu7 -0.21 -0.50 -2.33", "Cu8 2.34 -4.93 -2.14", "Cl 2.29 -0.05 0.37", "Cu 3.66 -2.62 -2.14", "Cu 0.99 -2.63 -2.13", "Cu -1.45 0.26 -4.27", "Cu -0.17 -1.96 -4.27", "Cu 2.35 2.43 -4.27", "Cu 1.10 0.24 -4.27", "Cu -0.20 2.42 -4.25", "Cu -1.42 1.66 -2.06", "Cu 2.36 -6.29 -4.20", "Cu 1.06 -7.05 -2.23", "Cu -0.14 3.88 -2.25", "Cu 2.34 3.89 -2.23", "Cu -2.70 -0.49 -2.22", "Cu 3.61 1.72 -2.23", "Cu -1.47 -2.67 -2.23", "Cu -0.21 -4.86 -2.24", "Cu 1.09 -4.11 -4.24", "Cu 4.87 -0.47 -2.23", "Cu 3.59 -4.11 -4.24", "Cu 3.58 0.23 -4.22", "Cu 2.34 -1.92 -4.20", "Cu -2.69 -1.92 -4.27", "Cu 1.08 4.61 -4.26", "Cu -0.17 -6.30 -4.27"]}, "run_times": ["the ground state of a slab in VASP, in PBEsol and then RPBE and then r²SCAN (69 atoms): 4,523 s on 16 vCPUs (AMD EPYC).", "a core hole of a slab in VASP, in PBEsol and then RPBE and then r²SCAN, 8 runs (69 atoms): 3,247 to 5,808 s each on 16 vCPUs (AMD EPYC, Intel Xeon)."]}